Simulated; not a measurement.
{"formula": "Sc2Co5CuB2", "space_group": "P4/mbm", "property": "plasma frequency and Fermi velocity", "method": {"name": "r²SCAN", "program": "The DFT code and BoltzTraP2 26.3.1", "known_error": "In our tests on 28 metals, its plasma frequencies missed the measured ones by 13% in the median and were mostly too high, most of all in the magnets Fe and FeSn, at 1.7 and 2.6 times the measured."}, "notes": ["BoltzTraP2 interpolated the bands from 425 irreducible k-points. The sums over the Fermi surface are at 300 K, without spin–orbit coupling. The plasma frequency is Drude's, unscreened. All electrons are taken to have one mean free path λ, which isn't calculated. Correlations that make electrons heavier are left out.", "These are the figures of the magnetic order that is given, and can change much with that order.", "The remaining notes are on the crystal's structure and ground state.", "r²SCAN puts the magnetic metals Cr, Fe and Co too low in energy beside many of their compounds, so one that has been made can seem unstable, most of all where that element is among its competing phases.", "r²SCAN can give a metal moments that are too large, or that the real one lacks, and can choose the wrong order."], "structure": {"cell": {"a": 8.652, "c": 2.944}, "sites": [["Sc", "4g", 0.1756, 0.6756, 0], ["Co", "2c", 0, 0.5, 0.5], ["Co", "8j", 0.0684, 0.22, 0.5], ["Cu", "2a", 0, 0, 0], ["B", "4g", 0.3775, 0.8775, 0]], "relaxed_in": "r²SCAN", "starting_structure": "a calculated one from the Alexandria database"}, "values": {"plasma_frequency_eV": 2.55, "rms_fermi_velocity_1e5_m_per_s": 2.45, "resistivity_times_mean_free_path_1e-16_ohm_m2": 19.9, "lowest_plasma_frequency_eV": 1.8, "highest_plasma_frequency_eV": 3.61, "resistivity_times_mean_free_path_along_best_axis_1e-16_ohm_m2": 10.3, "resistivity_times_mean_free_path_along_worst_axis_1e-16_ohm_m2": 37.6}, "ground_state": {"method": "r²SCAN", "program": "dft", "energy_above_hull_meV_per_atom": 70, "magnetic_order": "antiferromagnetic"}, "notes_on_the_results": {"notes": ["The plasma frequency is 1.80 eV in the ab plane and 3.61 along c, with a root mean square of 2.55. On their own k-mesh, these sums have 0.46 states per eV and atom at the Fermi level.", "The resistivity times λ is 37.6 × 10⁻¹⁶ Ω m² in the ab plane and 10.3 along c, with a harmonic mean of 19.9."]}, "run_times": {"this_property": ["r²SCAN single point with band energies, 6 runs (20 atoms, 384 k-points, spin-polarised): from 47 s (bands at 212 k-points) to 3.1 min (bands at 320 k-points) on 16 vCPUs, summing to 8.7 min.", "BoltzTraP2, band interpolation and Boltzmann transport, 3 runs (20 atoms, 16 bands): from 4 s (65 irreducible k-points) to 11 s (425 irreducible k-points) on 4 vCPUs (AMD EPYC), summing to 20 s.", "Together these used 2.3 vCPU-hours."]}}